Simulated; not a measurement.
{"formula": "NaYPuCl6", "space_group": "P-31c", "property": "magnetic ground state among collinear orders", "method": {"name": "r²SCAN+U (U = 1 eV on Pu)", "program": "dft", "known_error": "Our tests don't give its error for the magnetic order of a compound of Np or Pu, and it can choose the wrong order, or give one to a crystal that really has none."}, "notes": ["The moments are spins alone, and a site's is that within a sphere whose radius is about 0.4 of its atom's shortest bond.", "The values with spin–orbit coupling rest on a further run, with no atom moved and the spins started along c. All the others leave it out. A small change in an actinide's spin doesn't show that the coupling matters little.", "The moments on plutonium are the spins alone, without the orbital moment, which opposes the spin and is usually as large or larger. The real moments on plutonium, and their order, may be quite different, or they may vanish. With five 5f electrons plutonium's real moment is about 1 μB at most, and with six it is zero, so a larger spin here doesn't mean a larger real moment.", "The ground state's two gaps alone don't show whether spin–orbit coupling has inverted the bands.", "With spin–orbit coupling a gap in r²SCAN+U is usually too narrow, unless the bands are inverted, so it needn't be nearer the real one than the gap without."], "caution": "Some of these results are doubtful; see the notes after them.", "values": {"magnetic_order": "ferromagnetic", "kind_of_order_is_decided_in_this_method": false, "net_moment_μB_per_formula_unit": 6.0, "magnetisation_T": 0.27, "site_moments_μB": {"Pu": 5.52}, "with_spin_orbit": {"sizes_of_spin_moments_μB": {"Pu": 5.36}, "net_spin_moment_μB_per_formula_unit": 5.86}, "without_it_on_the_same_k_points": {"sizes_of_spin_moments_μB": {"Pu": 5.52}, "net_spin_moment_μB_per_formula_unit": 6.0}, "list_of_orders": [{"order": "parallel spins", "energy_meV_per_magnetic_atom": 0}, {"order": "spins opposed in half of the Pu–Pu pairs at 6.19 Å and none at 6.95 Å", "energy_meV_per_magnetic_atom": 0.5}, {"order": "spins opposed in all of the Pu–Pu pairs at 6.19 Å and 2/3 at 6.95 Å", "energy_meV_per_magnetic_atom": 0.8}, {"order": "spins opposed in half of the Pu–Pu pairs at 6.19 Å and 2/3 at 6.95 Å", "energy_meV_per_magnetic_atom": 0.9}]}, "structure": {"cell": {"a": 6.948, "c": 12.38}, "sites": [["Na", "2c", "1/3", "2/3", 0.25], ["Y", "2d", "2/3", "1/3", 0.25], ["Pu", "2b", 0, 0, 0], ["Cl", "12i", 0.0149, 0.3558, 0.6292]], "relaxed_in": "r²SCAN+U (U = 1 eV on Pu)", "starting_structure": "a calculated one from the Alexandria database"}, "ground_state": {"method": "r²SCAN+U", "program": "dft", "energy_above_hull_meV_per_atom": 21}, "notes_on_the_results": {"notes": ["By their coarse meshes of k-points, the list's energies can be several meV off.", "The magnetic order is undecided, since the lowest states are too close to rank with confidence. One of them has opposed spins and no net moment, and the values are for another.", "This is the lowest state found from six collinear starts. The list's distances and energies, per Pu, are from rougher runs with fewer k-points, on the structure relaxed from parallel spins. An order that turns over less often, as with two layers up and two down, or unevenly, as with one spin in four, lies closer to parallel spins, at +0.5 meV per Pu with the full k-points, but isn't counted as the best other state. The gap depends on the order: in r²SCAN+U and on the same k-points, another state, with opposed spins and no net moment, has a gap that is 0.07 eV wider. The list leaves out further states, from +1.0 up.", "The electrons with a U may settle in several states, and this is the lowest that a search found in this cell."]}}